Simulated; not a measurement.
{"formula": "Ag6Te2Se", "space_group": "C2/m", "property": "Seebeck coefficient against doping and temperature", "of": {"carriers": "holes"}, "method": {"name": "Boltzmann equation at a constant relaxation time, on r²SCAN's bands with spin–orbit coupling", "program": "The DFT code and BoltzTraP2 26.3.1", "known_error": "In our tests on six undoped semimetals at 300 K, it had the wrong sign in four, and missed the measured coefficients by 9 to 177 μV/K. In later tests with the DFT code on ScAs and WSi₂, whose bands overlap by over 1 eV, it had the right signs, and missed their small coefficients by up to 7 μV/K. In our tests on 18 doped crystals with gaps under 1 eV in r²SCAN, it missed 76 measured coefficients by 24 μV/K in the median, and nine in ten by under 100."}, "notes": ["BoltzTraP2 interpolated the bands from 554 k-points that symmetry leaves distinct, and misses further points near the edges by about 1 meV.", "The undoped values hang on the gap, and the coefficient above all on the assumption that electrons and holes have the same relaxation time.", "Each mass is that of one parabolic band with as many holes and the same conductivity or Seebeck coefficient. Those are of the holes alone, and count the undoped crystal's own among them.", "The values without an axis are for grains of all orientations side by side. In so low a symmetry the axes are the conductivity's principal ones, which are found anew at each doping and temperature.", "While one sign of carrier conducts, the coefficient depends on how the relaxation time changes with energy, and not on its length. The second set of values has scattering in proportion to the density of states, which in doped crystals missed measurements by more, nearly always falling short, and sometimes had the wrong sign.", "Doping only moves the Fermi level in the static crystal's bands, which is crude at 10²¹ per cm³. Phonon drag and polarons are left out, and whether the crystal can be so doped or so heated isn't calculated.", "The remaining notes are on the crystal's structure and ground state.", "r²SCAN puts Cu's and Ag's filled d levels too high, so such a compound's gap is typically 0.6 to 1.1 eV too narrow, and can close."], "caution": "Some of these results are doubtful; see the notes after them.", "structure": {"cell": {"a": 14.852, "b": 6.236, "c": 4.807, "beta": 107.61}, "sites": [["Ag", "4g", 0, 0.2439, 0], ["Ag", "8j", 0.1613, 0.2377, 0.7622], ["Te", "4i", 0.3314, 0, 0.7487], ["Se", "2c", 0, 0, 0.5]], "relaxed_in": "r²SCAN", "starting_structure": "a calculated one from the Alexandria database"}, "values": {"net_doping_per_cm3": [1e+18, 1e+19, 1e+20, 1e+21], "seebeck_coefficient_microvolt_per_K": {"300 K": [-13, 205, 110, 36], "600 K": [-46, 31, 167, 71], "900 K": [-46, -15, 163, 103]}, "seebeck_coefficient_with_scattering_by_density_of_states_microvolt_per_K": {"300 K": [-79, -15, 49, 6], "600 K": [-93, -90, 15, 17], "900 K": [-88, -89, -45, 27]}, "seebeck_coefficient_by_axis_microvolt_per_K": {"best conducting": {"300 K": [1, 204, 104, 37], "600 K": [-35, 41, 163, 72], "900 K": [-26, 4, 166, 104]}, "second": {"300 K": [-57, 226, 117, 34], "600 K": [-73, 3, 169, 68], "900 K": [-65, -37, 153, 97]}, "third": {"300 K": [14, 186, 112, 39], "600 K": [-24, 56, 172, 76], "900 K": [-53, -16, 173, 110]}}, "conductivity_over_relaxation_time_1e18_per_ohm_m_s": {"300 K": [0.38, 0.72, 4.9, 40], "600 K": [1.8, 1.7, 4.8, 40], "900 K": [3.8, 3.6, 5.4, 39]}, "conductivity_over_relaxation_time_by_axis_1e18_per_ohm_m_s": {"best conducting": {"300 K": [0.54, 1.1, 7.0, 54], "600 K": [2.4, 2.3, 6.8, 54], "900 K": [4.9, 4.8, 7.4, 52]}, "second": {"300 K": [0.33, 0.56, 4.6, 38], "600 K": [1.9, 1.7, 4.6, 37], "900 K": [4.1, 3.9, 5.2, 36]}, "third": {"300 K": [0.27, 0.52, 3.1, 28], "600 K": [1.1, 1.0, 3.2, 28], "900 K": [2.4, 2.3, 3.6, 28]}}, "undoped_seebeck_coefficient_microvolt_per_K": {"300 K": -75, "600 K": -55, "900 K": -49}, "undoped_seebeck_coefficient_with_scattering_by_density_of_states_microvolt_per_K": {"300 K": -83, "600 K": -93, "900 K": -88}, "undoped_seebeck_coefficient_by_axis_microvolt_per_K": {"best conducting": {"300 K": -63, "600 K": -43, "900 K": -29}, "second": {"300 K": -119, "600 K": -81, "900 K": -68}, "third": {"300 K": -42, "600 K": -33, "900 K": -57}}, "undoped_conductivity_over_relaxation_time_1e18_per_ohm_m_s": {"300 K": 0.41, "600 K": 1.8, "900 K": 3.8}, "undoped_conductivity_over_relaxation_time_by_axis_1e18_per_ohm_m_s": {"best conducting": {"300 K": 0.58, "600 K": 2.4, "900 K": 4.9}, "second": {"300 K": 0.37, "600 K": 1.9, "900 K": 4.1}, "third": {"300 K": 0.28, "600 K": 1.1, "900 K": 2.4}}, "undoped_carriers_of_each_sign_per_cm3": {"300 K": 1.4e+18, "600 K": 9.3e+18, "900 K": 2.3e+19}, "fermi_level_below_the_valence_band_top_eV": {"300 K": [-0.03, 0.02, 0.1, 0.39], "600 K": [-0.07, -0.04, 0.08, 0.37], "900 K": [-0.1, -0.08, 0.04, 0.35]}, "conductivity_mass_in_electron_masses": {"300 K": [0.38, 0.43, 0.58, 0.7], "600 K": [0.55, 0.55, 0.6, 0.71], "900 K": [0.61, 0.61, 0.63, 0.73]}, "seebeck_mass_in_electron_masses": {"300 K": [0.6, 0.69, 0.87, 1.2], "600 K": [0.82, 0.83, 0.88, 1.2], "900 K": [0.92, 0.92, 0.95, 1.3]}, "highest_power_factor_over_relaxation_time_1e10_W_per_m_K2_s": {"300 K": 6.1, "600 K": 20, "900 K": 41}, "doping_at_that_power_factor_per_cm3": {"300 K": 7e+19, "600 K": 1e+21, "900 K": 1e+21}, "seebeck_coefficient_at_that_power_factor_microvolt_per_K": {"300 K": 135, "600 K": 71, "900 K": 103}, "with_a_coefficient_of_at_least_100_microvolt_per_K": {"highest_power_factor_over_relaxation_time_1e10_W_per_m_K2_s": {"600 K": 16}, "doping_at_that_power_factor_per_cm3": {"600 K": 4e+20}, "seebeck_coefficient_at_that_power_factor_microvolt_per_K": {"600 K": 102}}, "gap_of_these_bands_eV": 0.03}, "ground_state": {"method": "r²SCAN", "program": "dft", "energy_above_hull_meV_per_atom": 32, "magnetic_order": "none"}, "notes_on_the_results": {"notes": ["The undoped crystal's own electrons and holes change the coefficient by 10 μV/K or more up to 10¹⁹ per cm³ at 300 K, up to 10²⁰ at 600 K and up to 10²⁰ at 900 K, and the second set's often at heavier doping and lower temperature too. Those values, of which some even have their sign reversed, hang on the gap, and on giving electrons and holes the same relaxation time. r²SCAN usually makes a gap too narrow. HSE06 gives these bands a gap of 0.07 eV.", "The bands have a gap of 0.03 eV, against a gap or overlap of under 0.05 eV without spin–orbit coupling. A narrow gap or an overlap can change much with the method, and these results with it.", "Within 0.3 eV of their top, the valence bands have maxima at a point near k = (0.06, 0, −0.1) (2 valleys). Here k is in the reciprocal axes of the conventional cell. Valleys with a barrier of under 15 meV between them count as one.", "If the real crystal has a gap, even HSE06 may leave it too narrow or closed, since the structure was relaxed without one, which can move the bonds that set it.", "The highest power factor is sought among the dopings of 10¹⁷ to 10²¹ per cm³ that give the coefficient the carriers' own sign, and leave the Fermi level within 0.5 eV of the gap. At 600 and 900 K it is still rising at one of those limits. At 600 K its coefficient is under 100 μV/K in size, so the carriers' own conduction of heat would leave a poor thermoelectric."]}, "run_times": {"this_property": ["r²SCAN+SOC single point with band energies, 4 runs (9 atoms, 243 k-points): from 34 s (bands at 58 k-points) to 81 s (bands at 236 k-points) on 16 vCPUs, summing to 3.3 min.", "BoltzTraP2, band interpolation and Boltzmann transport (9 atoms, 6 bands, 554 irreducible k-points): 21 s on 4 vCPUs (AMD EPYC).", "BoltzTraP2, band interpolation and search for valleys (9 atoms, 6 bands, 554 irreducible k-points): 17 s on 4 vCPUs (AMD EPYC).", "Together these used 56 vCPU-minutes."]}}